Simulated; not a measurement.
{"reaction": "[WO₂(OH)₂(H₂O)₂] + C₉H₇NO ⇌ [WO₂(C₉H₆NO)(OH)(H₂O)] + 2 H₂O", "what": "Exchange of hydroxide, oxide or water for C₉H₇NO, to give W(VI) with 1 × 8-hydroxyquinolinate, at a net charge of 0", "ligand": {"name": "8-hydroxyquinolinate", "as_a_neutral_molecule": "C₉H₇NO", "SMILES_without_its_movable_protons,_and_with_its_donors_numbered": "[O-:1]c1cccc2ccc[n:2]c12"}, "about": "An equilibrium in water at 25 °C and infinite dilution, of the sort that decides what wet etches, cleans and polishes dissolve and keep in solution. A complex here has one central atom, and is given in its lowest form found, with whatever number of bound waters that has. Ions and ligands are crossed to fill series, so many of these species would really precipitate, polymerise or react further, or form too slowly to be seen, and none of that is considered.", "series": ["Exchange of hydroxide, oxide or water for C₉H₇NO, to give M(VI) with 1 × 8-hydroxyquinolinate, at a net charge of 0", "Exchange of hydroxide, oxide or water for L, with a charge of 0, to give W(VI) with 1 × L, at a net charge of 0", "Exchange of hydroxide, oxide or water for C₉H₇NO, to give W(VI) with n × 8-hydroxyquinolinate, at a net charge of 0", "Exchange of hydroxide, oxide or water for C₉H₇NO, to give W(VI) with 1 × 8-hydroxyquinolinate, at a net charge of q"], "method": {"solvent": "There are two models of the water, both inside a continuum. The fuller one gives each solute 12 explicit outer waters, beyond any that are bound to its centre. The other has no outer waters. The continuum has no hydrogen bonds, and hydrates small or highly charged ions too weakly, so without outer waters a reaction that neutralises charge is often too favourable by many powers of ten.", "structures": "The learned potential OrbMol-v2, with a cheap continuum and corrections from DFT, searched the number of bound waters, the donors, the protons' places, the shape and the conformation. The lowest forms were then relaxed in B3LYP-D4 by PySCF, in C-PCM water with SMD's radii, with def2-SVP on H to F, def2-TZVP on heavier atoms (less the main groups' f functions), and diffuse functions on N, chalcogens and halogens. They were ranked by their free energy in ωB97M-V, the main method, less 8 kJ/mol for each bound water, which is our estimate of its gain from outer waters. The lowest was given outer waters, as were any close second and any likely form with one or two more bound waters, which may last only among outer ones. The lowest of those was then taken, by that method and the potential's vibrations, or by DFT's own where those were in doubt. It's used in every method. The model with no outer waters uses the form from which that cluster was begun, which needn't be its own lowest. Except under its clusters, a species is described below as it is with no outer waters.", "outer_waters": "The learned potential searched about 250 arrangements of the outer waters on that form, and B3LYP-D4 relaxed the whole of the likeliest cluster in which the solute keeps its protons and ligands. Its vibrations are from one-sided differences of DFT's forces, less the potential's estimate of their anharmonic error. A solute X has the chemical potential of X(H₂O)₁₂, less that of (H₂O)₁₂ at a twelfth of the liquid's concentration. One minimum so stands for the liquid's many arrangements. Bound waters may come off as it relaxes, which leaves more than 12 outer ones, and those further ones are subtracted at water's own chemical potential. The solute's conformation isn't searched again among the waters, so it may keep an inner hydrogen bond that they would really open. A free ligand, or an ion with only water's ligands, usually has the mean of two or three independent searches. Any CCSD(T) value with outer waters is ωB97M-V's, plus what CCSD(T) changes in the reaction without them, in which each proton is for this counted as H₃O⁺ less H₂O. There is none if a species has another form among the waters.", "free_energies": "All methods share the terms for nuclear motion: a rigid rotor with B3LYP-D4's unscaled harmonic vibrations, from differences of its forces, with Grimme's free-rotor entropy for modes under about 100 cm⁻¹. Small imaginary wavenumbers, which waters' nearly free turns often give, count as real. The terms include the spin's multiplicity and the symmetry number, which for a complex and its clusters is that of its donors on the nearest ideal polyhedron, halved if it's chiral and its ligand isn't. A linear complex has the whole molecule's, if that is larger. Other forms, conformers and orbital degeneracy aren't counted. Solutes are at 1 mol/L, and water is the pure liquid.", "stand_ins": "So it searched again, with a closed-shell element standing in for the centre, for the outer waters of [WO₂(OH)₂(H₂O)₂], and for the outer waters of [WO₂(C₉H₆NO)(OH)(H₂O)]. DFT relaxed both results with the real element, and the second was taken if it was clearly lower or a new form.", "energies": "Final energies are single points by PySCF, in the def2-TZVPD basis with density fitting, in SMD's continuum of water at 25 °C, with SMD18's radii for Br and I and at least 2 Å for each metal. Elements past Kr have def2's scalar-relativistic core potentials, and there is no other relativity, no spin–orbit coupling and no counterpoise correction. The second continuum is C-PCM, with 1.2 times the van der Waals radii (1.32 Å for H, and at least 2.4 Å for metals) and no surface tensions. The values in a vacuum are on the same structures. There most ions with two or more negative charges don't bind their last electrons, which only the basis holds in.", "water": "With outer waters, a water molecule's chemical potential is the step from (H₂O)₁₂ to (H₂O)₁₃, by the means of about 16 searches of each. Without them, it's that of one molecule in the continuum, at 55.34 mol/L.", "properties": "Charges, spins and Wiberg's bond orders are of ωB97M-V's orbitals in SMD, in intrinsic atomic orbitals that are built on the free atoms' Hartree–Fock orbitals. The frontier levels are that calculation's too, where the lowest empty one is often a diffuse state, and the dipole is about the centre of mass.", "tests": "Of 464 species that were searched again with twice the starts, 13 came out over 14 kJ/mol lower with outer waters, which is 2.5 powers of ten in a constant, and 13 as much higher. The largest fall was 25 kJ/mol. Of 925 searches of outer waters on ions that had several, 1 ended over 25 kJ/mol above their middle one, or the lower of two. Such a stray is left out, but wouldn't be noticed in a complex with a ligand, which nearly always has only one. In 189 reactions with no outer waters, ωB97M-V/def2-QZVPPD was 2.9 kJ/mol from the main method on average (4.2% of their free energies' mean size). In 189 reactions with no outer waters, ωB97M-V by Psi4 was 0.9 kJ/mol from the main method on average (1.3% of their free energies' mean size).", "runs": "The runs below include those on rival forms, whose warnings needn't apply to the forms that are used."}, "results": [{"model": "with 12 outer waters", "equation": "[WO₂(OH)₂(H₂O)₂] + C₉H₇NO ⇌ [WO₂(C₉H₆NO)(OH)(H₂O)] + 2 H₂O", "known_error": "We found too few measured constants of this sort to check it. As a rough guide, this is the check of our binding constants. Against 553 binding constants that were measured, or follow from measured constants, ωB97M-V's values with 12 outer waters were 2.5 powers of ten off on average (50% of their mean size), with a mean error of +1.8.", "scatter": "Independent searches of one solute's outer waters scatter by about 6 kJ/mol, which here is a standard deviation of about 1.3 in the value.", "log₁₀ K of exchange": {"ωB97M-V": 8.5, "PBE0-D3(BJ)": 9.7, "r²SCAN-D4": 8.3}, "agreement": "The 3 methods agree in sign, and span 1.4, or 16% of ωB97M-V's value. They share the structures and the model of the water, whose errors aren't in that spread."}, {"model": "with no outer waters", "equation": "[WO₂(OH)₂(H₂O)₂] + C₉H₇NO ⇌ [WO₂(C₉H₆NO)(OH)(H₂O)] + 2 H₂O", "known_error": "We found too few measured constants of this sort to check it. As a rough guide, this is the check of our binding constants. Against 553 binding constants that were measured, or follow from measured constants, ωB97M-V's values with no outer waters were 9.3 powers of ten off on average (185% of their mean size), with a mean error of +9.3.", "log₁₀ K of exchange": {"ωB97M-V": 7.2, "PBE0-D3(BJ)": 8.1, "r²SCAN-D4": 7.1, "LC-ωPBE-D3(BJ)": 8.8}, "agreement": "The 4 methods agree in sign, and span 1.7, or 24% of ωB97M-V's value. They share the structures and the model of the water, whose errors aren't in that spread.", "in_another_continuum": {"ωB97M-V in C-PCM": 8.6}}], "free_energy's_parts_kJ_per_mol": {"ωB97M-V energy in a vacuum": -59.8, "ωB97M-V SMD solvation": 27.4, "B3LYP-D4 nuclear motion, with spin and symmetry": -8.7, "total with no outer waters": -41.1, "ωB97M-V change to the model with outer waters": -7.6, "total with 12 outer waters": -48.8}, "species": [{"species": "[WO₂(OH)₂(H₂O)₂]", "spin": "singlet", "coordination_number": 6, "shape": "distorted octahedral", "opposite_each_other": ["H₂O and O", "H₂O and O"], "bonds_to_the_centre": [{"donor": "O", "B3LYP-D4_lengths_Å": [1.736, 1.736], "ωB97M-V_bond_orders": [1.66, 1.66]}, {"donor": "OH", "B3LYP-D4_lengths_Å": [1.942, 1.942], "ωB97M-V_bond_orders": [0.75, 0.75]}, {"donor": "H₂O", "B3LYP-D4_lengths_Å": [2.368, 2.371], "ωB97M-V_bond_orders": [0.2, 0.2]}], "ωB97M-V_charges_e": {"W": 2.06, "O, on average": -0.73, "OH, on average": -0.44, "H₂O, on average": 0.14}, "most_positive_proton": {"on": "O", "ωB97M-V_charge_e": 0.435, "B3LYP-D4_bond_length_Å": 0.972}, "ωB97M-V_levels_eV": {"highest filled": -10.735, "lowest empty": 0.649}, "ωB97M-V_dipole_D": 15.81, "ωB97M-V_SMD_solvation_energy_kJ_per_mol": -199.1, "B3LYP-D4_zero_point_energy_kJ_per_mol": 213.3, "symmetry_number": 2, "searched": {"relaxations by the learned potential": 264, "constitutions ranked by DFT": 16, "forms that DFT began to relax": 6}, "other_forms": [{"form": "[WO₂(OH)₂(H₂O)]", "spin": "singlet", "shape": "trigonal bipyramidal", "donors": {"O": 2, "OH": 2, "H₂O": 1}, "free_energy_above_it_with_no_outer_waters_kJ_per_mol": {"ωB97M-V": 1.0, "PBE0-D3(BJ)": -3.0, "r²SCAN-D4": 3.3, "LC-ωPBE-D3(BJ)": -0.4}}, {"form": "[WO₂(OH)₂]", "spin": "singlet", "shape": "tetrahedral", "donors": {"O": 2, "OH": 2}, "free_energy_above_it_with_no_outer_waters_kJ_per_mol": {"ωB97M-V": 2.8, "PBE0-D3(BJ)": -4.5, "r²SCAN-D4": 8.2, "LC-ωPBE-D3(BJ)": -1.0}}], "its_clusters_with_outer_waters": [{"hydrogen_bonds_given_to_the_outer_waters": 6, "hydrogen_bonds_taken_from_them": 5, "ωB97M-V_charge_on_them_e": 0.2, "B3LYP-D4_bonds_to_the_centre_Å": {"O": [1.749, 1.761], "OH": [1.928, 1.93], "H₂O": [2.247, 2.318]}, "ωB97M-V_chemical_potential_less_that_with_no_outer_waters_kJ_per_mol": -12.8}, {"hydrogen_bonds_given_to_the_outer_waters": 4, "hydrogen_bonds_taken_from_them": 5, "ωB97M-V_charge_on_them_e": 0.04, "B3LYP-D4_bonds_to_the_centre_Å": {"O": [1.741, 1.744], "OH": [1.932, 1.949], "H₂O": [2.291, 2.396]}, "ωB97M-V_chemical_potential_less_that_with_no_outer_waters_kJ_per_mol": 10.9}, {"hydrogen_bonds_given_to_the_outer_waters": 6, "hydrogen_bonds_taken_from_them": 6, "ωB97M-V_charge_on_them_e": 0.17, "B3LYP-D4_bonds_to_the_centre_Å": {"O": [1.741, 1.758], "OH": [1.93, 1.941], "H₂O": [2.297, 2.316]}, "ωB97M-V_chemical_potential_less_that_with_no_outer_waters_kJ_per_mol": -12.2}]}, {"species": "C₉H₇NO", "spin": "singlet", "the_ligands'_movable_protons_are_on": {"phenolic O": 1}, "most_positive_proton": {"on": "O", "ωB97M-V_charge_e": 0.407, "B3LYP-D4_bond_length_Å": 0.98}, "ωB97M-V_most_negative_donor's_charge_e": -0.56, "ωB97M-V_levels_eV": {"highest filled": -8.234, "lowest empty": 0.318}, "ωB97M-V_dipole_D": 4.21, "ωB97M-V_SMD_solvation_energy_kJ_per_mol": -22.0, "B3LYP-D4_zero_point_energy_kJ_per_mol": 367.7, "symmetry_number": 1, "searched": {"relaxations by the learned potential": 132, "constitutions ranked by DFT": 2, "forms that DFT began to relax": 4}, "its_clusters_with_outer_waters": [{"hydrogen_bonds_given_to_the_outer_waters": 1, "hydrogen_bonds_taken_from_them": 3, "ωB97M-V_charge_on_them_e": -0.1, "ωB97M-V_chemical_potential_less_that_with_no_outer_waters_kJ_per_mol": 27.9}, {"hydrogen_bonds_given_to_the_outer_waters": 1, "hydrogen_bonds_taken_from_them": 4, "ωB97M-V_charge_on_them_e": -0.1, "ωB97M-V_chemical_potential_less_that_with_no_outer_waters_kJ_per_mol": 25.1}, {"hydrogen_bonds_given_to_the_outer_waters": 1, "hydrogen_bonds_taken_from_them": 3, "ωB97M-V_charge_on_them_e": -0.1, "ωB97M-V_chemical_potential_less_that_with_no_outer_waters_kJ_per_mol": 20.0}]}, {"species": "[WO₂(C₉H₆NO)(OH)(H₂O)]", "spin": "singlet", "coordination_number": 6, "shape": "distorted octahedral", "opposite_each_other": ["H₂O and O", "O and ring N of C₉H₆NO", "OH and phenolic O of C₉H₆NO"], "bonds_to_the_centre": [{"donor": "phenolic O of C₉H₆NO", "B3LYP-D4_lengths_Å": [2.001], "ωB97M-V_bond_orders": [0.61]}, {"donor": "ring N of C₉H₆NO", "B3LYP-D4_lengths_Å": [2.329], "ωB97M-V_bond_orders": [0.29]}, {"donor": "O", "B3LYP-D4_lengths_Å": [1.734, 1.746], "ωB97M-V_bond_orders": [1.68, 1.61]}, {"donor": "OH", "B3LYP-D4_lengths_Å": [1.923], "ωB97M-V_bond_orders": [0.8]}, {"donor": "H₂O", "B3LYP-D4_lengths_Å": [2.382], "ωB97M-V_bond_orders": [0.19]}], "ωB97M-V_charges_e": {"W": 2.03, "C₉H₆NO": -0.31, "OH": -0.4, "O, on average": -0.72, "H₂O": 0.14}, "most_positive_proton": {"on": "O", "ωB97M-V_charge_e": 0.438, "B3LYP-D4_bond_length_Å": 0.972}, "ωB97M-V_levels_eV": {"highest filled": -8.368, "lowest empty": -0.25}, "ωB97M-V_dipole_D": 16.14, "ωB97M-V_SMD_solvation_energy_kJ_per_mol": -132.1, "B3LYP-D4_zero_point_energy_kJ_per_mol": 458.3, "symmetry_number": 0.5, "searched": {"relaxations by the learned potential": 176, "constitutions ranked by DFT": 25, "forms that DFT began to relax": 9}, "other_forms": [{"form": "[WO₂(C₉H₆NO)(OH)]", "spin": "singlet", "shape": "trigonal bipyramidal", "donors": {"phenolic O of C₉H₆NO": 1, "ring N of C₉H₆NO": 1, "O": 2, "OH": 1}, "free_energy_above_it_with_no_outer_waters_kJ_per_mol": {"ωB97M-V": 10.6, "PBE0-D3(BJ)": 6.5, "r²SCAN-D4": 12.9, "LC-ωPBE-D3(BJ)": 8.1}}], "B3LYP-D4_harmonic_wavenumbers_cm⁻¹": "16 55 78 144 156 163 169 186 196 209 242 246 270 282 312 316 347 406 429 454 483 511 541 580 595 608 611 649 654 720 774 779 812 820 868 881 927 928 955 993 1017 1034 1057 1076 1122 1144 1180 1247 1251 1298 1371 1407 1444 1455 1503 1546 1582 1634 1641 1669 3190 3199 3204 3210 3217 3226 3744 3780 3821", "B3LYP-D4_atoms_Å": "W 0.000 0.000 0.000; O -1.029 -0.480 -1.648; C -1.752 -1.603 -1.774; C -2.519 -1.924 -2.879; C -3.242 -3.146 -2.894; C -3.202 -4.035 -1.835; C -2.417 -3.729 -0.691; C -2.284 -4.548 0.460; C -1.483 -4.134 1.507; C -0.802 -2.900 1.423; N -0.914 -2.112 0.361; C -1.699 -2.505 -0.679; H -2.567 -1.239 -3.727; H -3.845 -3.382 -3.774; H -3.764 -4.971 -1.862; H -2.817 -5.501 0.506; H -1.361 -4.745 2.403; H -0.157 -2.550 2.231; O 1.084 -0.470 1.518; O 0.924 1.237 -0.814; O 1.578 -1.478 -1.002; O -1.240 0.833 0.880; H 1.915 -0.944 1.352; H 1.756 -1.266 -1.933; H 1.398 -2.432 -0.981", "its_clusters_with_outer_waters": [{"hydrogen_bonds_given_to_the_outer_waters": 3, "hydrogen_bonds_taken_from_them": 3, "ωB97M-V_charge_on_them_e": 0.12, "B3LYP-D4_bonds_to_the_centre_Å": {"phenolic O of C₉H₆NO": [2.031], "ring N of C₉H₆NO": [2.325], "O": [1.74, 1.757], "OH": [1.885], "H₂O": [2.306]}, "ωB97M-V_chemical_potential_less_that_with_no_outer_waters_kJ_per_mol": -6.0}], "the_first_cluster's_B3LYP-D4_atoms_Å": "W 0.000 0.000 0.000; O -1.609 -0.636 -1.063; C -2.084 -1.887 -0.991; C -3.183 -2.351 -1.694; C -3.577 -3.708 -1.558; C -2.893 -4.592 -0.744; C -1.762 -4.139 -0.012; C -0.968 -4.941 0.849; C 0.113 -4.381 1.503; C 0.419 -3.017 1.307; N -0.307 -2.247 0.509; C -1.375 -2.780 -0.144; H -3.737 -1.674 -2.347; H -4.448 -4.055 -2.119; H -3.206 -5.633 -0.653; H -1.220 -5.995 0.985; H 0.741 -4.974 2.169; H 1.272 -2.550 1.802; O 1.694 -0.223 0.797; O 0.144 1.455 -0.973; O 1.043 -1.145 -1.709; O -0.870 0.491 1.425; H 2.549 -0.544 0.378; H 0.461 -1.442 -2.462; H 1.557 -1.960 -1.454; O -2.444 0.969 -3.253; H -2.139 0.411 -2.508; H -1.739 0.887 -3.921; O 3.969 -1.092 -0.247; H 3.645 -1.980 -0.517; H 3.967 -0.585 -1.090; O 4.066 -1.236 -4.854; H 4.885 -1.034 -5.331; H 3.327 -1.100 -5.503; O -0.420 -2.017 -3.753; H 0.030 -2.650 -4.368; H -1.284 -2.397 -3.535; O 3.310 0.207 -2.639; H 3.642 -0.276 -3.433; H 2.480 -0.259 -2.394; O -0.075 0.415 -5.028; H -0.227 -0.419 -4.528; H 0.454 0.996 -4.426; O 1.083 -3.421 -5.508; H 1.366 -2.607 -6.001; H 0.720 -4.030 -6.169; O 2.576 -3.282 -1.260; H 2.832 -3.524 -2.193; H 2.195 -4.075 -0.854; O 3.286 -3.712 -3.817; H 2.488 -3.774 -4.388; H 3.706 -2.878 -4.128; O 1.871 -0.994 -6.435; H 1.951 -0.718 -7.378; H 1.200 -0.399 -6.021; O 1.355 2.083 -3.370; H 2.179 1.568 -3.227; H 0.870 1.951 -2.523; O 2.147 -0.276 -9.084; H 1.295 -0.086 -9.508; H 2.654 0.546 -9.184"}], "run_times": ["a search by a learned potential (OrbMol-v2, with a cheap continuum), with single points by B3LYP-D4 in C-PCM water in PySCF, 3 runs (3 to 18 atoms): 18 to 167 s each on 8 vCPUs (AMD EPYC, Intel Xeon).", "relaxation of the likeliest forms by B3LYP-D4 in C-PCM water, in PySCF, 2 runs (13 to 18 atoms): 138 to 242 s each on 8 vCPUs (AMD EPYC).", "a search by a learned potential (OrbMol-v2, with a cheap continuum), with single points and forces by B3LYP-D4 in C-PCM water in PySCF, 2 runs (16 to 31 atoms): 152 to 1,797 s each on 8 vCPUs (AMD EPYC).", "relaxation of the likeliest forms by B3LYP-D4 in C-PCM water, in PySCF (3 atoms): 17 s on 4 vCPUs (AMD EPYC).", "vibrations by B3LYP-D4 in C-PCM water, in PySCF, 3 runs (3 to 10 atoms): 5 to 236 s each on 4 vCPUs (AMD EPYC).", "def2-TZVPD single points in PySCF, in four functionals in SMD water, and in ωB97M-V also in C-PCM and a vacuum, 7 runs (3 to 18 atoms): 11 to 536 s each on 4 vCPUs (AMD EPYC).", "vibrations by B3LYP-D4 in C-PCM water, in PySCF, 4 runs (13 to 25 atoms): 216 to 937 s each on 16 vCPUs (AMD EPYC, Intel Xeon).", "a search for forms with more bound waters by a learned potential (OrbMol-v2, with a cheap continuum), with single points by B3LYP-D4 in C-PCM water in PySCF, 2 runs (16 to 28 atoms): 46 to 123 s each on 8 vCPUs (AMD EPYC, Intel Xeon).", "a search of outer waters by a learned potential (OrbMol-v2, with a cheap continuum), 7 runs (49 to 61 atoms): 833 to 1,648 s each on 32 vCPUs (AMD EPYC, Intel Xeon).", "relaxation with outer waters by B3LYP-D4 in C-PCM water, in PySCF, 9 runs (49 to 54 atoms): 546 to 1,161 s each on 16 vCPUs (AMD EPYC).", "a search of outer waters by a learned potential (OrbMol-v2, with a cheap continuum), with a closed-shell stand-in for the centre, 4 runs (49 to 61 atoms): 1,428 to 1,944 s each on 32 vCPUs (AMD EPYC).", "vibrations with outer waters by B3LYP-D4 in C-PCM water, in PySCF, 15 runs (49 to 61 atoms): 1,237 to 7,342 s each on 32 vCPUs (AMD EPYC, Intel Xeon).", "def2-TZVPD single points in PySCF, in three functionals in SMD water, 3 runs (49 atoms): 853 to 1,209 s each on 16 vCPUs (AMD EPYC, Intel Xeon).", "def2-TZVPD single points in PySCF, in three functionals in SMD water, 4 runs (54 to 61 atoms): 693 to 1,720 s each on 32 vCPUs (AMD EPYC).", "relaxation of the likeliest forms by B3LYP-D4 in C-PCM water, in PySCF (28 atoms): 968 s on 16 vCPUs (AMD EPYC).", "def2-TZVPD single points in PySCF, in four functionals in SMD water, and in ωB97M-V also in C-PCM and a vacuum, 4 runs (22 to 25 atoms): 788 to 1,049 s each on 8 vCPUs (AMD EPYC).", "relaxation with outer waters by B3LYP-D4 in C-PCM water, in PySCF, 2 runs (61 atoms): 1,263 to 1,651 s each on 32 vCPUs (AMD EPYC, Intel Xeon)."]}